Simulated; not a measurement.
{"formula": "MgZrIr2", "space_group": "Fm-3m", "property": "optical response and colour of a metal", "method": {"name": "r²SCAN", "program": "dft", "known_error": "In our tests on 21 metals, its reflectance near 633 nm missed the measured one by 4 percentage points in the median, but by 19 to 28 in copper, TiN and AuAl₂, and in an earlier test by 38 in VN."}, "notes": ["The spectrum is that of independent particles, without local fields or spin–orbit coupling. The free electrons' damping isn't calculated, but taken as 0.1 eV. The transitions between bands are smeared by 0.1 eV, and their lifetimes, which would smooth peaks and dips, are left out.", "A reflectance is a flat surface's at normal incidence, and the colour is that of its mirror reflection in daylight. They and ε are means over polarisations. The film is free-standing and has that mean ε, and the sunlight is AM1.5G. The sphere is far smaller than the wavelength, and a value for a range is a mean over photon energy. The dip is the lowest clear local minimum from 390 to 750 nm, and its place is only rough.", "The lowest plasmon is taken as the first energy at which ε₁ rises through zero with an ε₂ under 2, or under 5 if that zero is sharp. The strongest peak of energy loss can lie far higher. Over 8 eV ε₁ often grazes zero, so the plasmon can be many eV wide, and another zero could have counted. Its energy hasn't been tested against measurement."], "values": {"unscreened_plasma_energy_of_free_electrons_eV": 2.12, "lowest_plasmon_eV": 12.95, "interband_onset_eV": null, "reflectance_percent": {"450 nm": 46, "550 nm": 36, "633 nm": 62, "650 nm": 65}, "permittivity_at_633_nm": {"ε1": -7.9, "ε2": 12}, "dip_in_reflectance": {"wavelength_nm": 560, "reflectance_percent": 35}, "interband_ε2": {"0.5 eV": 87, "0.75 eV": 76, "1 eV": 65, "1.25 eV": 54, "1.5 eV": 36, "2 eV": 11, "3 eV": 12, "5 eV": 13}, "plasmonic_quality_−ε1/ε2_at_633_nm": 0.65, "colour_CIELAB": {"L*": 72, "a*": 13, "b*": -1, "C*": 13}, "sunlight_absorbed_by_an_opaque_piece_percent": 40, "daylight_through_a_10_nm_film_percent": 37, "absorption_of_a_small_sphere_in_water_um2_per_um3": {"400 to 700 nm": 17, "700 to 1350 nm": 3.4}, "mean_interband_ε2_from_800_to_2500_nm": 63}, "structure": {"cell": {"a": 6.384}, "sites": [["Mg", "4a", 0, 0, 0], ["Zr", "4b", 0.5, 0.5, 0.5], ["Ir", "8c", 0.25, 0.25, 0.25]], "relaxed_in": "r²SCAN", "starting_structure": "a calculated one from the Open Quantum Materials Database"}, "ground_state": {"method": "r²SCAN", "program": "dft", "energy_above_hull_meV_per_atom": 0, "magnetic_order": "none"}, "notes_on_the_results": {"notes": ["The mean ε₁ first rises through zero at 0.16 eV, but with an ε₂ of 124 that is too damped to count as a plasmon. The lowest zero that is sharp, or has little loss, is the plasmon at 12.95 eV.", "Up to 8 eV, the mean ε₂ of the transitions between bands has local peaks of 86 at 0.5 eV, 16 at 2.5 eV and 17 at 4.2 eV. It is already over 1 at 0.3 eV, the lowest energy that is looked at, so no onset is given. A clear window, in which it stays under 1 just above the plasmon, is looked for only where the plasmon lies under 5 eV.", "Between 0.5 and 5 eV, a small sphere of it in water absorbs with its most prominent peak at 2.12 eV, where its cross-section for each volume is 25 μm² per μm³ and ε is −1.8 + 8.8i. By 5 eV that cross-section has risen further, to 42. The sphere's plasmon needs ε₁ near −3.5 and a small ε₂."]}, "run_times": {"this_property": ["r²SCAN single point with independent-particle optics (4 atoms, 1,024 k-points, 66 bands, k·p interpolation between the k-points): 21 s on 4 vCPUs (AMD EPYC)."]}}